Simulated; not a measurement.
{"formula": "Sr2CaPt", "space_group": "Pnma", "property": "relaxed structure and formation energy", "method": {"name": "r²SCAN", "program": "our DFT code", "known_error": "On alloys and other crystals with few anions or none in our tests, it missed measured formation enthalpies by 0.05 eV per atom and volumes by 1.5% on average. Its competing phases and elements may have used any of our builds. Put on one zero, their energies agreed within 0.13 meV per atom in nine of ten, but about one magnetic run in fifty ended in another state."}, "notes": ["A learned potential took the relaxation's first steps, and DFT finished it. No distortion of lower symmetry was looked for, except any that an order of spins or orbitals brings, so the crystal may be unstable against one.", "The values with spin–orbit coupling rest on a further run, with no atom moved. All the others leave it out. In our tests on six compounds, our DFT code and VASP differed by 0.01 eV per atom on average in the coupling's effect on the formation energy.", "The hull is built from a list of measured and predicted phases of these elements, in the same method. Most of those were relaxed by a learned potential and then loosely by DFT, which in a few left the potential's cell as it was.", "In our tests the cohesive energies of 22 transition metals missed by 0.4 eV per atom on average, and a compound carries its elements' errors in proportion.", "The states at the Fermi level are averaged over about 0.1 eV.", "The formation energy is relative to fcc Sr (ferromagnetic in r²SCAN, unlike the real metal; the moments lower that metal by about 8 meV per Sr atom), fcc Ca and fcc Pt.", "Our list of phases has no other structure of this formula, so none was compared."], "values": {"formation_energy_eV_per_atom": -0.572, "energy_above_hull_meV_per_atom": 33, "cohesive_energy_eV_per_atom": 3.41, "band_gap_eV": 0.0, "states_at_fermi_level_per_eV_per_atom": 0.61, "unenhanced_sommerfeld_coefficient_mJ_per_K2_per_mol_of_atoms": 1.43, "density_g_per_cm3": 4.81, "volume_Å3_per_atom": 35.41, "magnetic_order": "none", "formation_energy_with_spin_orbit_eV_per_atom": -0.544, "band_gap_with_spin_orbit_eV": 0.0, "states_at_fermi_level_with_spin_orbit_per_eV_per_atom": 0.61, "dimensions_of_bonding": 3, "is_polar": false, "nearest_neighbours_Å": {"Ca–Pt": 2.87, "Sr–Pt": 3.14}, "neighbours": {"Sr": "3 Pt (1 at 3.14, 1 at 3.24 and 1 at 3.56 Å), 6 Sr at 3.65 to 4.10 Å and 4 Ca at 3.86 to 4.12 Å", "Ca": "2 Pt at 2.87 and 2.90 Å (147° apart) and 8 Sr at 3.86 to 4.12 Å", "Pt": "2 Ca at 2.87 and 2.90 Å and 6 Sr (2 at 3.14, 2 at 3.24 and 2 at 3.56 Å)"}, "lowest_mixture_of_other_formulas": [{"formula": "Ca7Pt3", "space_group": "Pnma", "share_of_atoms": 0.357, "formation_energy_eV_per_atom": -0.769, "structure_is_by_analogy": true}, {"formula": "Sr4Pt", "space_group": "Cmce", "share_of_atoms": 0.357, "formation_energy_eV_per_atom": -0.469, "structure_is_from": "Alexandria"}, {"formula": "Sr3Pt", "space_group": "P6_322", "share_of_atoms": 0.286, "formation_energy_eV_per_atom": -0.571, "structure_is_from": "OQMD"}], "energy_above_that_mixture_meV_per_atom": 33}, "structure": {"cell": {"a": 7.917, "b": 10.157, "c": 7.045}, "sites": [["Sr", "8d", 0.1673, 0.0702, 0.1748], ["Ca", "4c", 0.0535, 0.25, 0.6657], ["Pt", "4c", 0.3736, 0.25, 0.476]], "relaxed_in": "r²SCAN", "before_relaxation": {"source": "a calculated one from the Alexandria database", "space_group": "Pnma", "cell": {"a": 7.946, "b": 10.133, "c": 7.035}, "sites": [["Sr", "8d", 0.1695, 0.0682, 0.1722], ["Ca", "4c", 0.0507, 0.25, 0.6621], ["Pt", "4c", 0.3739, 0.25, 0.4743]]}}, "notes_on_the_results": {"notes": ["The relaxed crystal is itself among the listed phases, one from Alexandria.", "No moments survive from a start with parallel spins."]}, "run_times": {"relaxation_and_ground_state": ["The learned potential PET-MAD, first guess at the structure, which DFT may not use (16 atoms): 13 s on 4 vCPUs (AMD EPYC).", "Our DFT code, r²SCAN single point, 2 runs (16 atoms): 19 s (72 k-points, light settings) and 43 s (24 k-points, spin-polarised) on 4 vCPUs (AMD EPYC).", "Our DFT code, r²SCAN single point (16 atoms, 72 k-points, spin-polarised, light settings): 18 s on 16 vCPUs (AMD EPYC).", "Our DFT code, r²SCAN relaxation, 2 runs (16 atoms): 17 s (72 k-points, 5 steps) and 21 s (160 k-points, 2 steps) on 16 vCPUs (AMD EPYC).", "Our DFT code, r²SCAN single point with band energies (16 atoms, 90 k-points, bands at 111 k-points): 20 s on 16 vCPUs (AMD EPYC).", "Our DFT code, r²SCAN single point with density of states (16 atoms, 32 k-points, 256-point k-mesh for the density of states): 19 s on 16 vCPUs (AMD EPYC).", "Our DFT code, r²SCAN+SOC single point with density of states (16 atoms, 32 k-points, 256-point k-mesh for the density of states): 75 s on 16 vCPUs (AMD EPYC).", "Together these used 50 vCPU-minutes."]}}